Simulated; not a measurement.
{"molecule": "HfCp2H", "what": "How bis(cyclopentadienyl)hydridohafnium ionises, takes up an electron and breaks into ions, in the gas", "formula": "C10H11Hf", "ligands": {"Cp": "cyclopentadienyl"}, "about": "Each species is calculated as one molecule in vacuum, in its lowest form found. Molecules are chosen to fill series, and some have never been made.", "series": ["The ions of MCp2H, in the gas", "The ions of HfHX2, in the gas", "The ions of HfCp2X, in the gas", "The ions of HfCpₙH, in the gas", "The ions of HfCp₃₋ₙHₙ, in the gas", "The ions of HfCp2Hₙ, in the gas", "Ions by the loss of Cp from MCp2H, in the gas", "Ions by the loss of X from HfHX2, in the gas", "Ions by the loss of Cp from HfCp2X, in the gas", "Ions by the loss of Cp from HfCp2Hₙ, in the gas", "Ions by the loss of H from MCp2H, in the gas", "Ions by the loss of H from HfHX2, in the gas", "Ions by the loss of X from HfCp2X, in the gas", "Ions by the loss of H from HfCpₙH, in the gas", "Ions by the loss of H from HfCp₃₋ₙHₙ, in the gas"], "method": {"program": "PySCF 2.15.1, with density fitting. Our own code converges most of its orbitals, by direct minimisation, moves the atoms, and does some of its sums in a faster order.", "structures": "Relaxed in ωB97X-D3(BJ) and def2-TZVP (def2-SVP on C and H past 12 atoms), with core potentials beyond Kr, and with diffuse s and p functions for an anion. Differences of its forces gave the harmonic vibrations. Hirshfeld's charges and spins rest on spherical, spin-restricted Hartree–Fock atoms in their ground configurations, with fractional fillings.", "search": "A neutral's shapes, conformers and spins were searched with the learned potential OrbMol-v2, and then with DFT. Each ion was relaxed in its likely spins, first in def2-SVP, from the neutral's structure, from forms that the potential proposed and, with up to 8 atoms, from stretched and bent ones. It's the lowest form that any start reached, even if its bonds changed. Other isomers weren't searched for, and may lie lower.", "energies": "Differences of single points on those structures, with all electrons and scalar relativity (X2C), in x2c-TZVPPall with diffuse s, p and d functions (on H, x2c-TZVPall with a diffuse s). Each electronic state is the lowest found in ωB97X-D3(BJ), and the other methods start from it. Open shells are unrestricted, and so is a singlet where that was found to lower it. The main method is ωB97M-V, whose VV10 term is added after convergence, and B2GP-PLYP is a double hybrid. Each species has the spin that is lowest in ωB97M-V, unless all three other functionals put another lower. PBE0, and r²SCAN more so, tend to spread a hole or an extra electron too widely, which makes such ions too stable. An anion counts only if it holds its electron, in ωB97M-V and at its own structure, since the energy of one that doesn't depends on the basis.", "shared_terms": "Every method's value includes the same spin–orbit shift, from two-component X2C with Boettger's screening, in a split-valence basis, with 30% exact and 70% non-collinear Slater exchange, whose spin part is scaled where a transition metal's spin would otherwise change. In tests that scaling itself lowered a state by up to 0.14 eV (2% of an ionisation energy), and which states had it isn't recorded. The shift can also miss much of a degenerate level's lowering, which matters most in small radicals of heavy metals. Adiabatic values and thresholds are for 0 K, with the same unscaled zero-point energies. Vertical ones have none. An affinity is positive where the anion lies below the neutral.", "neutrals_whose_search_was_refined_in_PBE0-D3(BJ)_in_dft": ["HfCp2H", "Cp"]}, "checks_against_measurements": ["On 24 measured vertical ionisation energies of transition metals' compounds (d⁰ and d¹⁰ halides and oxides, metallocenes and two carbonyls), ωB97M-V is off by a mean of 0.22 eV (2.3%), which passes the limit of 5% that was set beforehand, as do its trends. It had no case like this one, so this counts as unchecked.", "On 23 measured adiabatic ionisation energies of transition metals' compounds (small oxides, carbonyls, Cp compounds and three monofluorides), ωB97M-V is off by a mean of 0.22 eV (2.9%), which passes the limit of 5% that was set beforehand, as do its trends. It had no case like this one, so this counts as unchecked.", "On 36 measured adiabatic electron affinities of transition metals' compounds (mostly oxides and carbonyls, with only two halides), ωB97M-V is off by a mean of 0.20 eV (9.8%), which passes the limit of 12% that was set beforehand, as do its trends. It had no case like this one, so this counts as unchecked.", "On 14 measured vertical detachment energies (two thirds of them of metal halides' closed-shell anions), ωB97M-V is off by a mean of 0.13 eV (2.7%), but that is too few to judge. It gave no value for 1 more. Its mean signed error is -2.0%, and its largest is 0.22 eV. Its differences between related molecules are 17% off, and 5 of the 5 that are clearly not zero have the right sign. The other methods' mean errors are PBE0-D3(BJ) 11.1% on 14, r²SCAN-D4 15.0% on 14, B2GP-PLYP-D3(BJ) 5.4% on 14, CCSD(T) 1.2% on 14.", "On 16 measured thresholds of dissociative ionisation (of halomethanes, three hydrides and three carbonyls), ωB97M-V is off by a mean of 0.25 eV (2.1%), which passes the limit of 3% that was set beforehand, as do its trends. It had no case like this one, so this counts as unchecked.", "Vertical affinities and the other thresholds have no check of their own."], "check_of_the_search": "120 of these molecules, of up to 25 atoms, were drawn at random and calculated again from other starts, with twice the search. Of 63 main-group ones, 59 kept their ionisation energies and adiabatic affinity within 0.05 eV (about 0.5% of an ionisation energy), and in 1 a value changed by over 0.2 eV or only one search found the ion. Of 57 with a transition metal, 54 kept their ionisation energies and adiabatic affinity within 0.05 eV (about 0.5% of an ionisation energy), and in none a value changed by over 0.2 eV or only one search found the ion.", "check_in_a_second_code": "Psi4 1.11 repeated ωB97M-V's single points for 56 small molecules drawn at random, from its own first guess and with no search for the electronic state. Of 99 adiabatic ionisation energies and affinities, 88 agree within 0.02 eV (about 0.2% of an ionisation energy, or 1% of an affinity), and 9 differ by over 0.1 eV. In 8 of those Psi4's total energies are the higher, as they would be if it stopped in a higher state. The median difference is 0.3 meV. ", "doubts": ["Some of these results are doubtful; see the notes after them."], "ionisation": {"vertical_ionisation_energy": {"eV": {"ωB97M-V": 5.7, "PBE0-D3(BJ)": 5.75, "r²SCAN-D4": 5.87, "B2GP-PLYP-D3(BJ)": 5.69}, "agreement": "They agree on its sign, and span 0.18 eV (3% of ωB97M-V's).", "of_which_eV": {"spin–orbit": 0.01}}, "adiabatic_ionisation_energy": {"eV": {"ωB97M-V": 5.65, "PBE0-D3(BJ)": 5.67, "r²SCAN-D4": 5.78, "B2GP-PLYP-D3(BJ)": 5.64}, "agreement": "They agree on its sign, and span 0.14 eV (2% of ωB97M-V's).", "of_which_eV": {"zero-point": 0.06, "spin–orbit": 0.0}}, "the_ion's_relaxation_from_the_neutral's_structure_in_ωB97M-V_eV": -0.1, "the_orbital_that_is_emptied_in_ωB97M-V": {"percent_on": {"Hf 5d": 68, "C 2p": 13, "Hf 6s": 13, "beyond the free atoms' filled and partly filled shells": 4}, "rms_radius_Å": 1.8, "without_that_electron_it_is_a": "singlet"}}, "attachment": {"adiabatic_electron_affinity": {"eV": {"ωB97M-V": 0.1, "PBE0-D3(BJ)": 0.25, "r²SCAN-D4": 0.32, "B2GP-PLYP-D3(BJ)": 0.15}, "agreement": "They agree on its sign, and span 0.22 eV (220% of ωB97M-V's).", "of_which_eV": {"zero-point": 0.1, "spin–orbit": 0.0}}, "anion's_vertical_detachment_energy": {"eV": {"ωB97M-V": 0.14, "PBE0-D3(BJ)": 0.3, "r²SCAN-D4": 0.36, "B2GP-PLYP-D3(BJ)": 0.2}, "agreement": "They agree on its sign, and span 0.22 eV (157% of ωB97M-V's).", "of_which_eV": {"spin–orbit": -0.01}}, "the_extra_electron's_orbital_in_the_relaxed_anion_in_ωB97M-V": {"percent_on": {"Hf 5d": 62, "C 2p": 32, "beyond the free atoms' filled and partly filled shells": 6}, "rms_radius_Å": 2.2, "without_that_electron_it_is_a": "doublet"}, "notes": ["At the neutral's structure, HfCp2H⁻ isn't bound in these calculations, so no vertical affinity is given."]}, "breaking": {"a_threshold_is": "The least energy that an electron has to bring, for two parts at rest in their lowest forms. An ion can appear later than that, since no barrier or rate of breaking is calculated, and attachment happens only at the molecule's resonances, which aren't calculated either. A negative threshold means that the step gives out energy. To break a bond into neutrals or an ion pair, an electron usually has to excite the molecule first, which can take several eV more than the energy given. Only the breaks that are listed were calculated, and another, such as one within a ligand or the loss of H2 or HX, may need less.", "breaks": [{"parts": [{"species": "HfCpH", "name": "(cyclopentadienyl)hydridohafnium", "spins": {"HfCpH": "singlet", "HfCpH⁺": "doublet", "HfCpH⁻": "doublet"}, "in_ωB97M-V_eV": {"adiabatic ionisation energy": 6.23, "adiabatic electron affinity": 0.3}}, {"species": "Cp", "name": "cyclopentadienyl radical", "spins": {"Cp": "doublet", "Cp⁺": "triplet", "Cp⁻": "singlet"}, "in_ωB97M-V_eV": {"adiabatic ionisation energy": 8.32, "adiabatic electron affinity": 1.78}}], "thresholds": [{"bond dissociation energy at 0 K": "HfCp2H → HfCpH + Cp", "eV": {"ωB97M-V": 4.86, "PBE0-D3(BJ)": 4.86, "r²SCAN-D4": 4.82, "B2GP-PLYP-D3(BJ)": 5.08}, "agreement": "They agree on its sign, and span 0.26 eV (5% of ωB97M-V's).", "of_which_eV": {"zero-point": -0.22, "spin–orbit": -0.05}}, {"dissociative ionisation": "e⁻ + HfCp2H → HfCpH⁺ + Cp + 2 e⁻", "eV": {"ωB97M-V": 11.1, "PBE0-D3(BJ)": 10.95, "r²SCAN-D4": 10.95, "B2GP-PLYP-D3(BJ)": 11.22}, "agreement": "They agree on its sign, and span 0.27 eV (2% of ωB97M-V's).", "of_which_eV": {"zero-point": -0.16, "spin–orbit": 0.01}, "dissociation_energy_of_HfCp2H⁺_into_these_in_ωB97M-V_eV": 5.45}, {"dissociative ionisation": "e⁻ + HfCp2H → HfCpH + Cp⁺ + 2 e⁻", "eV": {"ωB97M-V": 13.18, "PBE0-D3(BJ)": 13.11, "r²SCAN-D4": 13.02, "B2GP-PLYP-D3(BJ)": 13.26}, "agreement": "They agree on its sign, and span 0.24 eV (2% of ωB97M-V's).", "of_which_eV": {"zero-point": -0.14, "spin–orbit": -0.05}, "dissociation_energy_of_HfCp2H⁺_into_these_in_ωB97M-V_eV": 7.53}, {"dissociative attachment": "e⁻ + HfCp2H → HfCpH⁻ + Cp", "eV": {"ωB97M-V": 4.56, "PBE0-D3(BJ)": 4.5, "r²SCAN-D4": 4.39, "B2GP-PLYP-D3(BJ)": 4.77}, "agreement": "They agree on its sign, and span 0.38 eV (8% of ωB97M-V's).", "of_which_eV": {"zero-point": -0.27, "spin–orbit": -0.03}, "dissociation_energy_of_HfCp2H⁻_into_these_in_ωB97M-V_eV": 4.66}, {"dissociative attachment": "e⁻ + HfCp2H → HfCpH + Cp⁻", "eV": {"ωB97M-V": 3.08, "PBE0-D3(BJ)": 3.13, "r²SCAN-D4": 3.14, "B2GP-PLYP-D3(BJ)": 3.24}, "agreement": "They agree on its sign, and span 0.16 eV (5% of ωB97M-V's).", "of_which_eV": {"zero-point": -0.21, "spin–orbit": -0.05}, "dissociation_energy_of_HfCp2H⁻_into_these_in_ωB97M-V_eV": 3.18}, {"ion pair": "e⁻ + HfCp2H → HfCpH⁺ + Cp⁻ + e⁻", "eV": {"ωB97M-V": 9.31, "PBE0-D3(BJ)": 9.22, "r²SCAN-D4": 9.26, "B2GP-PLYP-D3(BJ)": 9.38}, "agreement": "They agree on its sign, and span 0.16 eV (2% of ωB97M-V's).", "of_which_eV": {"zero-point": -0.16, "spin–orbit": 0.01}}]}, {"parts": [{"species": "HfCp2", "name": "bis(cyclopentadienyl)hafnium", "spins": {"HfCp2": "triplet", "HfCp2⁺": "doublet", "HfCp2⁻": "quartet"}, "in_ωB97M-V_eV": {"adiabatic ionisation energy": 5.23, "adiabatic electron affinity": 0.09}}, {"species": "H", "name": "hydrogen atom", "spins": {"H": "doublet", "H⁺": "singlet", "H⁻": "singlet"}, "in_ωB97M-V_eV": {"adiabatic ionisation energy": 13.45, "adiabatic electron affinity": 0.76}}], "thresholds": [{"bond dissociation energy at 0 K": "HfCp2H → HfCp2 + H", "eV": {"ωB97M-V": 3.45, "PBE0-D3(BJ)": 3.23, "r²SCAN-D4": 3.27, "B2GP-PLYP-D3(BJ)": 3.33}, "agreement": "They agree on its sign, and span 0.22 eV (6% of ωB97M-V's).", "of_which_eV": {"zero-point": -0.19, "spin–orbit": -0.04}}, {"dissociative ionisation": "e⁻ + HfCp2H → HfCp2⁺ + H + 2 e⁻", "eV": {"ωB97M-V": 8.68, "PBE0-D3(BJ)": 8.53, "r²SCAN-D4": 8.66, "B2GP-PLYP-D3(BJ)": 8.62}, "agreement": "They agree on its sign, and span 0.15 eV (2% of ωB97M-V's).", "of_which_eV": {"zero-point": -0.15, "spin–orbit": -0.03}, "dissociation_energy_of_HfCp2H⁺_into_these_in_ωB97M-V_eV": 3.03}, {"dissociative ionisation": "e⁻ + HfCp2H → HfCp2 + H⁺ + 2 e⁻", "eV": {"ωB97M-V": 16.9, "PBE0-D3(BJ)": 16.86, "r²SCAN-D4": 16.88, "B2GP-PLYP-D3(BJ)": 16.91}, "agreement": "They agree on its sign, and span 0.05 eV (0% of ωB97M-V's).", "of_which_eV": {"zero-point": -0.19, "spin–orbit": -0.04}, "dissociation_energy_of_HfCp2H⁺_into_these_in_ωB97M-V_eV": 11.25}, {"dissociative attachment": "e⁻ + HfCp2H → HfCp2⁻ + H", "eV": {"ωB97M-V": 3.36, "PBE0-D3(BJ)": 2.93, "r²SCAN-D4": 2.9, "B2GP-PLYP-D3(BJ)": 3.14}, "agreement": "They agree on its sign, and span 0.46 eV (14% of ωB97M-V's).", "of_which_eV": {"zero-point": -0.25, "spin–orbit": 0.0}, "dissociation_energy_of_HfCp2H⁻_into_these_in_ωB97M-V_eV": 3.45}, {"dissociative attachment": "e⁻ + HfCp2H → HfCp2 + H⁻", "eV": {"ωB97M-V": 2.69, "PBE0-D3(BJ)": 2.64, "r²SCAN-D4": 2.59, "B2GP-PLYP-D3(BJ)": 2.82}, "agreement": "They agree on its sign, and span 0.23 eV (9% of ωB97M-V's).", "of_which_eV": {"zero-point": -0.19, "spin–orbit": -0.04}, "dissociation_energy_of_HfCp2H⁻_into_these_in_ωB97M-V_eV": 2.78}, {"ion pair": "e⁻ + HfCp2H → HfCp2⁺ + H⁻ + e⁻", "eV": {"ωB97M-V": 7.91, "PBE0-D3(BJ)": 7.95, "r²SCAN-D4": 7.99, "B2GP-PLYP-D3(BJ)": 8.11}, "agreement": "They agree on its sign, and span 0.20 eV (3% of ωB97M-V's).", "of_which_eV": {"zero-point": -0.15, "spin–orbit": -0.03}}]}], "notes": ["In ωB97M-V the lowest dissociative ionisation here is e⁻ + HfCp2H → HfCp2⁺ + H + 2 e⁻, at 8.68 eV. It's the lowest in the other methods too.", "In ωB97M-V the lowest dissociative attachment here is e⁻ + HfCp2H → HfCp2 + H⁻, at 2.69 eV. It's the lowest in the other methods too."]}, "structures": [{"species": "HfCp2H", "spin": "doublet", "⟨S²⟩_in_ωB97M-V": 0.75, "in_ωB97X-D3(BJ)": {"parts": [{"part": "Hf", "count": 1, "Hirshfeld_charge_e": 0.35, "Hirshfeld_spin": 0.72}, {"part": "Cp", "count": 2, "distances_Å": {"Hf–C": [2.445, 2.462, 2.466, 2.502, 2.505]}, "Hirshfeld_charge_e": -0.07, "Hirshfeld_spin": 0.14}, {"part": "H", "count": 1, "distances_Å": {"Hf–H": 1.895}, "Hirshfeld_charge_e": -0.22, "Hirshfeld_spin": 0.0}], "angles_degrees": {"Cp–Hf–Cp": [142], "Cp–Hf–H": [109]}, "zero_point_energy_eV": 4.765, "atoms_Å": "Hf 0.000 0.000 0.000; C -1.922 1.265 -0.878; C -1.713 1.771 0.434; C -1.971 0.735 1.359; C -2.343 -0.430 0.637; C -2.325 -0.097 -0.748; H -1.848 1.831 -1.805; H -1.368 2.774 0.686; H -1.860 0.809 2.441; H -2.640 -1.386 1.067; H -2.598 -0.761 -1.568; C 1.149 -0.632 -2.089; C 2.177 -0.549 -1.111; C 1.955 -1.554 -0.143; C 0.786 -2.277 -0.506; C 0.296 -1.712 -1.720; H 1.063 -0.017 -2.984; H 2.977 0.191 -1.085; H 2.555 -1.715 0.752; H 0.378 -3.144 0.013; H -0.568 -2.063 -2.283; H 1.047 0.930 1.277"}}, {"species": "HfCp2H⁺", "spin": "singlet", "spins_relaxed": ["singlet", "triplet"], "starts_relaxed": {"by the learned potential": 50, "by DFT": 5}, "in_ωB97X-D3(BJ)": {"parts": [{"part": "Hf", "count": 1, "Hirshfeld_charge_e": 0.71}, {"part": "Cp", "count": 2, "distances_Å": {"Hf–C": [2.434, 2.445, 2.453, 2.453, 2.455]}, "Hirshfeld_charge_e": 0.22}, {"part": "H", "count": 1, "distances_Å": {"Hf–H": 1.822}, "Hirshfeld_charge_e": -0.15}], "angles_degrees": {"Cp–Hf–Cp": [140], "Cp–Hf–H": [104]}, "zero_point_energy_eV": 4.824, "atoms_Å": "Hf 0.000 0.000 0.000; C -1.704 1.421 -1.001; C -1.532 1.889 0.332; C -1.947 0.853 1.209; C -2.405 -0.243 0.420; C -2.262 0.113 -0.944; H -1.483 1.984 -1.910; H -1.153 2.867 0.626; H -1.947 0.903 2.300; H -2.820 -1.180 0.797; H -2.544 -0.501 -1.800; C 1.045 -0.440 -2.147; C 2.112 -0.293 -1.218; C 2.023 -1.359 -0.284; C 0.923 -2.184 -0.655; C 0.322 -1.621 -1.808; H 0.844 0.210 -3.000; H 2.862 0.497 -1.217; H 2.700 -1.527 0.555; H 0.609 -3.103 -0.154; H -0.527 -2.033 -2.353; H 1.045 1.405 0.505"}}, {"species": "HfCp2H⁻", "spin": "triplet", "⟨S²⟩_in_ωB97M-V": 2.0, "spins_relaxed": ["singlet", "triplet"], "electronic_energies_of_other_low_spins_over_this_one_eV": {"singlet": {"ωB97M-V": 0.01, "PBE0-D3(BJ)": 0.13, "r²SCAN-D4": 0.14, "B2GP-PLYP-D3(BJ)": -0.05}}, "starts_relaxed": {"by the learned potential": 50, "by DFT": 5}, "in_ωB97X-D3(BJ)": {"parts": [{"part": "Hf", "count": 1, "Hirshfeld_charge_e": 0.17, "Hirshfeld_spin": 1.19}, {"part": "Cp", "count": 2, "distances_Å": {"Hf–C": [2.439, 2.439, 2.491, 2.491, 2.511]}, "Hirshfeld_charge_e": -0.46, "Hirshfeld_spin": 0.39}, {"part": "H", "count": 1, "distances_Å": {"Hf–H": 1.938}, "Hirshfeld_charge_e": -0.24, "Hirshfeld_spin": 0.03}], "angles_degrees": {"Cp–Hf–Cp": [143], "Cp–Hf–H": [109]}, "zero_point_energy_eV": 4.664, "atoms_Å": "Hf 0.000 0.000 0.000; C -2.120 0.173 1.296; C -2.436 0.068 -0.094; C -1.958 1.247 -0.748; C -1.347 2.083 0.239; C -1.447 1.412 1.488; H -2.367 -0.551 2.071; H -2.975 -0.754 -0.566; H -2.068 1.485 -1.807; H -0.900 3.062 0.069; H -1.025 1.762 2.430; C 0.406 -0.601 -2.329; C 1.700 -0.306 -1.796; C 1.994 -1.291 -0.814; C 0.904 -2.201 -0.733; C -0.085 -1.773 -1.672; H -0.101 -0.047 -3.120; H 2.352 0.512 -2.101; H 2.882 -1.310 -0.183; H 0.844 -3.076 -0.086; H -1.034 -2.272 -1.873; H 1.228 0.315 1.465"}}], "notes_on_the_results": {"doubts": ["The methods disagree on the spin of HfCp2H⁻: the singlet is lower in B2GP-PLYP-D3(BJ), by up to 0.05 eV. The relaxed HfCp2H⁻ is taken as the triplet in every method.", "The methods disagree on the spin of HfCpH: the triplet is lower in r²SCAN-D4, by up to 0.05 eV. The relaxed HfCpH is taken as the singlet in every method.", "In ωB97M-V, HfCpH is a mixture of spins (⟨S²⟩ is 0.52, against 0.00 for a pure singlet), and no energy is corrected for that.", "HfCpH keeps 1 imaginary mode, of up to 66i cm⁻¹, which pushing the atoms that way didn't remove.", "In the reference determinant of B2GP-PLYP-D3(BJ), HfCpH⁻ is a mixture of spins (⟨S²⟩ is 1.12, against 0.75 for a pure doublet), which makes B2GP-PLYP-D3(BJ) less sure.", "The singlet of HfCp2 lies too close to its triplet to be sure of its spin.", "HfCp2H⁻ holds its electron so weakly that more diffuse functions might bind it markedly more."]}, "run_times": ["ωB97X-D3(BJ) relaxations of a neutral species, with its vibrations, and its single points in four functionals and with spin–orbit coupling, and its ions at that structure, its Hartree–Fock orbitals and its dipole in small fields, in PySCF, 2 runs (21 to 22 atoms): 2,309 to 3,549 s each on 16 vCPUs (Intel Xeon).", "search over the ions' shapes, conformers and spins, with the learned potential OrbMol-v2, 4 runs (10 to 22 atoms): 28 to 241 s each on 4 vCPUs (AMD EPYC, Intel Xeon).", "ωB97X-D3(BJ) relaxations of a cation, with its vibrations, and its single points in four functionals and with spin–orbit coupling, in PySCF, 2 runs (21 to 22 atoms): 1,810 to 2,299 s each on 16 vCPUs (AMD EPYC).", "ωB97X-D3(BJ) relaxations of an anion, with its vibrations, and its single points in four functionals and with spin–orbit coupling, in PySCF, 2 runs (21 to 22 atoms): 3,196 to 4,275 s each on 16 vCPUs (AMD EPYC).", "search over shapes, conformers and spins, with the learned potential OrbMol-v2, 2 runs (12 to 21 atoms): 45 to 231 s each on 4 vCPUs (AMD EPYC).", "ωB97X-D3(BJ) relaxations of a neutral species, with its vibrations, and its single points in four functionals and with spin–orbit coupling, and its ions at that structure, its Hartree–Fock orbitals and its dipole in small fields, in PySCF (12 atoms): 1,942 s on 8 vCPUs (AMD EPYC).", "ωB97X-D3(BJ) relaxations of a cation, with its vibrations, and its single points in four functionals and with spin–orbit coupling, in PySCF (12 atoms): 1,067 s on 8 vCPUs (Intel Xeon).", "ωB97X-D3(BJ) relaxations of an anion, with its vibrations, and its single points in four functionals and with spin–orbit coupling, in PySCF (12 atoms): 2,146 s on 8 vCPUs (AMD EPYC).", "ωB97X-D3(BJ) relaxations of a neutral species, with its vibrations, and its single points in four functionals and with spin–orbit coupling, and its ions at that structure, its Hartree–Fock orbitals and its dipole in small fields, in PySCF, 2 runs (1 to 10 atoms): 6 to 519 s each on 4 vCPUs (AMD EPYC).", "ωB97X-D3(BJ) relaxations of a cation, with its vibrations, and its single points in four functionals and with spin–orbit coupling, in PySCF, 2 runs (1 to 10 atoms): 4 to 537 s each on 4 vCPUs (AMD EPYC).", "ωB97X-D3(BJ) relaxations of an anion, with its vibrations, and its single points in four functionals and with spin–orbit coupling, in PySCF, 2 runs (1 to 10 atoms): 4 to 441 s each on 4 vCPUs (AMD EPYC)."]}